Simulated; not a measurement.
{"formula": "C6H12Cl2HgN4O3", "space_group": "P-1", "property": "relaxed structure and formation energy", "method": {"name": "r²SCAN+rVV10", "program": "dft", "known_error": "On molecular and organic crystals with hydrogen in our tests, none with a Hubbard U, it put 14 formation energies 0.1 eV per atom below their measured enthalpies, and made volumes 5% too small, on average. Its competing phases and elements may have used any of our builds. Put on one zero, their energies agreed within 0.13 meV per atom in nine of ten, but about one magnetic run in fifty ended in another state."}, "notes": ["The values with spin–orbit coupling rest on a further run, with no atom moved. All the others leave it out.", "The hull is built from a list of measured and predicted phases of these elements, in the same method. Most of those were relaxed by a learned potential and then loosely by DFT, which in a few left the potential's cell as it was.", "The formation energy leaves out zero-point energy, which matters with so much hydrogen, and in our tests those of compounds rich in N–H bonds lay 0.06 to 0.19 eV per atom below their measured enthalpies.", "The cohesive energy is relative to free atoms, and not to free molecules.", "An organic compound can lie far above the hull and still keep, since its bonds change only over high barriers.", "The groups are judged by their atoms' distances, and leave out bonds to metals.", "A label such as C1 counts that element's sites, in the structure's order.", "Our list of phases has no other structure of this formula, so none was compared.", "In a crystal of molecules, the gap in r²SCAN+rVV10 was typically 35 to 45% narrower than by G₀W₀ in our tests."], "values": {"formation_energy_eV_per_atom": -0.469, "energy_above_hull_meV_per_atom": 158, "cohesive_energy_eV_per_atom": 4.23, "band_gap_eV": 3.31, "gap_is_direct": false, "least_direct_gap_eV": 3.34, "density_g_per_cm3": 2.65, "volume_Å3_per_atom": 10.28, "magnetic_order": "none", "formation_energy_with_spin_orbit_eV_per_atom": -0.468, "band_gap_with_spin_orbit_eV": 3.31, "least_direct_gap_with_spin_orbit_eV": 3.34, "covalent_groups_of_non_metals_per_formula_unit": {"C6H12N4O3": 1}, "dimensions_of_bonding": 0, "is_polar": false, "nearest_neighbours_Å": {"N–H": 1.01, "C–H": 1.09, "C–O": 1.24, "C–N": 1.32, "H–Cl": 2.32, "Hg–Cl": 2.37}, "neighbours": {"Hg": "2 Cl at 2.37 and 2.39 Å, 1 N at 2.58 Å and 3 O (2 at 2.68 and 1 at 2.79 Å)", "C1, C3 and C5": "2 H at 1.09 to 1.10 Å (107 to 108° apart), 1 N at 1.45 to 1.47 Å and 1 C at 1.51 to 1.52 Å (N–C–C 112 to 116°)", "C2, C4 and C6": "1 O at 1.24 Å, 1 N at 1.32 to 1.33 Å (O–C–N 124 to 125°) and 1 C at 1.51 to 1.52 Å", "O1": "1 C at 1.24 Å and 1 Hg at 2.79 Å (C–O–Hg 113°)", "O2": "1 C at 1.24 Å", "O3": "1 C at 1.24 Å and 2 Hg at 2.68 Å", "N1": "3 C (1 at 1.45, 1 at 1.46 and 1 at 1.47 Å) and 1 Hg at 2.58 Å", "N2, N3 and N4": "2 H at 1.01 to 1.02 Å (118 to 119° apart) and 1 C at 1.32 to 1.33 Å", "H1, H2, H4, H5, H8 and H11": "1 C at 1.09 to 1.10 Å", "H3, H9 and H10": "1 N at 1.01 to 1.02 Å, facing 1 O at 1.81 to 1.99 Å (N–H···O 149 to 176°)", "H6": "1 N at 1.01 Å, facing 1 Cl at 2.72 Å (N–H···Cl 123°)", "H7 and H12": "1 N at 1.01 to 1.02 Å, facing 1 Cl at 2.32 to 2.39 Å (N–H···Cl 158 to 173°)", "Cl1 and Cl2": "1 H at 2.32 to 2.39 Å (bonded to another atom) and 1 Hg at 2.37 to 2.39 Å"}, "lowest_mixture_of_other_formulas": [{"formula": "NH4Cl", "space_group": "P-43m", "share_of_atoms": 0.429, "formation_energy_eV_per_atom": -0.706, "structure_is_from": "the Materials Project"}, {"formula": "C3H3O3N3", "space_group": "C2/c", "share_of_atoms": 0.214, "formation_energy_eV_per_atom": -0.711, "structure_is_from": "the Materials Project"}, {"formula": "NH4HCO3", "space_group": "Pccn", "share_of_atoms": 0.179, "formation_energy_eV_per_atom": -0.965, "structure_is_from": "the Materials Project"}, {"formula": "C", "share_of_atoms": 0.143}, {"formula": "Hg", "share_of_atoms": 0.036}], "energy_above_that_mixture_meV_per_atom": 158}, "measured": ["Measured at 294 K: a = 8.124 Å, b = 8.393 Å, c = 10.122 Å, α = 78.03°, β = 78.74° and γ = 64.05° (Skrzypczak-Jankun and Smith, Acta Crystallographica C, 1994; COD 2010102). The relaxed volume is 4.5% smaller. In the measured cell, the relaxed fractional coordinates put every atom but H within 0.19 Å of its measured place, and every H within 0.32 Å. A measured place of H is often rough, above all where it was found with X-rays, which hardly see H and put it too near the atom that it is bonded to.", "Measured: volume 10.76 Å³/atom (294 K, diffraction)."], "structure": {"cell": {"a": 8.026, "b": 8.253, "c": 9.904, "alpha": 78.45, "beta": 79.88, "gamma": 64.18}, "sites": [["Hg", "2i", 0.2365, 0.006, 0.1167], ["C", "2i", 0.0042, 0.6473, 0.695], ["C", "2i", 0.1211, 0.7557, 0.6492], ["C", "2i", 0.2787, 0.1212, 0.3966], ["C", "2i", 0.2855, 0.2185, 0.5093], ["C", "2i", 0.2838, 0.3524, 0.1934], ["C", "2i", 0.4816, 0.2401, 0.1401], ["O", "2i", 0.0696, 0.9089, 0.6829], ["O", "2i", 0.349, 0.3357, 0.48], ["O", "2i", 0.4727, 0.9139, 0.8896], ["N", "2i", 0.1918, 0.2395, 0.2734], ["N", "2i", 0.2268, 0.1657, 0.6373], ["N", "2i", 0.2817, 0.6683, 0.5782], ["N", "2i", 0.4031, 0.6793, 0.8773], ["H", "2i", 0.0273, 0.5591, 0.6174], ["H", "2i", 0.0571, 0.5572, 0.7899], ["H", "2i", 0.1729, 0.0704, 0.6574], ["H", "2i", 0.2056, 0.0341, 0.4372], ["H", "2i", 0.209, 0.4222, 0.1014], ["H", "2i", 0.2459, 0.2109, 0.7186], ["H", "2i", 0.2699, 0.7403, 0.9196], ["H", "2i", 0.2779, 0.4562, 0.2498], ["H", "2i", 0.3109, 0.5457, 0.55], ["H", "2i", 0.3826, 0.715, 0.555], ["H", "2i", 0.4219, 0.0333, 0.363], ["H", "2i", 0.4479, 0.554, 0.8494], ["Cl", "2i", 0.0252, 0.2337, 0.9626], ["Cl", "2i", 0.4292, 0.7221, 0.2349]], "relaxed_in": "r²SCAN+rVV10", "before_relaxation": {"source": "a measured one from the Crystallography Open Database", "space_group": "P-1", "cell": {"a": 8.124, "b": 8.393, "c": 10.122, "alpha": 78.03, "beta": 78.74, "gamma": 64.05}, "sites": [["Hg", "2i", 0.2348, 0.0161, 0.1197], ["C", "2i", 0.0024, 0.6454, 0.6899], ["C", "2i", 0.1209, 0.7498, 0.6467], ["C", "2i", 0.2764, 0.1223, 0.3992], ["C", "2i", 0.2804, 0.217, 0.5097], ["C", "2i", 0.2848, 0.3551, 0.2004], ["C", "2i", 0.4808, 0.2421, 0.1409], ["O", "2i", 0.0697, 0.9006, 0.676], ["O", "2i", 0.3453, 0.3299, 0.4858], ["O", "2i", 0.4786, 0.904, 0.8922], ["N", "2i", 0.192, 0.2415, 0.2762], ["N", "2i", 0.2184, 0.1625, 0.6318], ["N", "2i", 0.2834, 0.6611, 0.5817], ["N", "2i", 0.4049, 0.6805, 0.8778], ["H", "2i", 0.013, 0.585, 0.617], ["H", "2i", 0.046, 0.56, 0.767], ["H", "2i", 0.169, 0.076, 0.644], ["H", "2i", 0.209, 0.052, 0.437], ["H", "2i", 0.216, 0.431, 0.128], ["H", "2i", 0.223, 0.209, 0.708], ["H", "2i", 0.283, 0.738, 0.92], ["H", "2i", 0.289, 0.426, 0.26], ["H", "2i", 0.311, 0.545, 0.564], ["H", "2i", 0.372, 0.711, 0.552], ["H", "2i", 0.4, 0.046, 0.371], ["H", "2i", 0.444, 0.567, 0.849], ["Cl", "2i", 0.0373, 0.2357, 0.9685], ["Cl", "2i", 0.4045, 0.7348, 0.2342]]}}, "notes_on_the_results": {"notes": ["DFT reaches this structure both by itself and after a learned potential has taken the relaxation's first steps. No distortion of lower symmetry was looked for, except any that an order of spins or orbitals brings, so the crystal may be unstable against one.", "Through its 3 O, 1 N and 2 Cl, Hg shares an edge with 1 Hg. That count leaves out C.", "The strongest bonds, judged by their lengths, form separate Hg₂C₁₂O₆N₈H₂₄Cl₄ groups, and the shortest contact between those is O–H at 1.81 Å. Between atoms other than H it is O–N at 2.83 Å.", "The formation energy is relative to solid Hg, graphite, O₂ molecules, N₂ molecules, H₂ molecules and Cl₂ molecules.", "The relaxed crystal is itself among the listed phases, and the Materials Project or the COD lists a sample in its space group.", "No moments survive from a start with parallel spins.", "The band gap is indirect, from a point near k = (0, 0.2, 0.45) to Γ. The least direct gap lies at the zone-boundary point k = (0, 0, 0.5). Here k is in the reciprocal axes of the conventional cell."]}, "run_times": {"relaxation_and_ground_state": ["The learned potential PET-MAD, first guess at the structure, which DFT may not use (56 atoms): 42 s on 4 vCPUs (Intel Xeon).", "r²SCAN+rVV10 single point, 3 runs (56 atoms): from 10 s (12 k-points) to 26 s (18 k-points, spin-polarised) on 16 vCPUs, summing to 49 s.", "r²SCAN+rVV10 relaxation, 4 runs (56 atoms): from 12 s (12 k-points, 8 steps) to 26 s (18 k-points, 13 steps) on 16 vCPUs, summing to 80 s.", "r²SCAN+rVV10 single point with band energies, 2 runs (56 atoms, 18 k-points): 27 s (bands at 97 k-points) and 55 s (bands at 51 k-points) on 16 vCPUs (Intel Xeon).", "r²SCAN+rVV10+SOC single point with band energies (56 atoms, 12 k-points, bands at 14 k-points): 39 s on 16 vCPUs (Intel Xeon).", "Together these used 69 vCPU-minutes."]}}